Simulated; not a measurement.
{"formula": "Y2P", "space_group": "R-3m", "property": "relaxed structure and formation energy", "method": {"name": "r²SCAN+rVV10", "program": "dft", "known_error": "On layered crystals in our tests, it missed measured formation enthalpies by 0.08 eV per atom and volumes by 1.9% on average. Its competing phases and elements may have used any of our builds. Put on one zero, their energies agreed within 0.13 meV per atom in nine of ten, but about one magnetic run in fifty ended in another state."}, "notes": ["A learned potential took the relaxation's first steps, and DFT finished it. No distortion of lower symmetry was looked for, except any that an order of spins or orbitals brings, so the crystal may be unstable against one.", "In our tests the cohesive energies of 22 transition metals missed by 0.4 eV per atom on average, and a compound carries its elements' errors in proportion.", "The states at the Fermi level are averaged over about 0.1 eV."], "values": {"formation_energy_eV_per_atom": -1.195, "cohesive_energy_eV_per_atom": 5.27, "band_gap_eV": 0.0, "states_at_fermi_level_per_eV_per_atom": 0.55, "unenhanced_sommerfeld_coefficient_mJ_per_K2_per_mol_of_atoms": 1.3, "density_g_per_cm3": 4.21, "volume_Å3_per_atom": 27.46, "magnetic_order": "antiferromagnetic", "kind_of_order_is_decided_in_this_method": true, "net_moment_μB_per_formula_unit": 0.0, "dimensions_of_bonding": 2, "is_polar": false, "nearest_neighbours_Å": {"Y–P": 2.75}, "neighbours": {"Y": "3 P at 2.75 Å [YP₃, with angles of 91°]", "P": "6 Y at 2.75 Å [PY₆ octahedron]"}, "shortest_distances_of_other_pairs_Å": {"Y–Y": 3.81}, "energy_above_hull_meV_per_atom": null}, "structure": {"cell": {"a": 3.913, "c": 18.639}, "sites": [["Y", "6c", 0, 0, 0.2488], ["P", "3a", 0, 0, 0]], "relaxed_in": "r²SCAN+rVV10", "before_relaxation": {"source": "a calculated one from the Alexandria database", "space_group": "R-3m", "cell": {"a": 3.918, "c": 18.672}, "sites": [["Y", "6c", 0, 0, 0.2487], ["P", "3a", 0, 0, 0]]}}, "notes_on_the_results": {"notes": ["Relaxing this order promised next to no gain, so its structure is the one that was relaxed without spin.", "The energy above the hull has no value, since the competing phases weren't searched for spins that no one atom holds, which could lower them too. Nor were the elements, so the formation energy may be too low. The crystal's state without spin lies at least 67 meV per atom above the hull, by our list of measured and predicted phases in the same method, and perhaps much more.", "Through its 3 P, Y shares edges with 3 Y, and corners with 9 Y (Y–P–Y 91 to 180°).", "The strongest bonds, judged by their lengths, form layers, and the shortest contact between those is Y–Y at 3.81 Å.", "The formation energy is relative to hcp Y (ferromagnetic in r²SCAN+rVV10, unlike the real metal; the moments lower that metal by about 40 meV per Y atom) and black P (measured enthalpies usually start from red P or else from white P, which lies higher).", "The spin density's absolute value adds up to 0.37 μB per formula unit, and the moments within atomic spheres, without their signs, to 0.07. Before it's relaxed, this state lies 2.0 meV per atom below the one without spin, and 2.1 on a finer k-mesh. Another pattern of the spins is too close in energy to rank, so the pattern is in doubt, and with it the bands near the Fermi level. DFT often gives a metal weak moments that the real one lacks, so this one's may not be real.", "The lowest ferromagnetic state lies 1.7 meV per atom above this one, with the full k-points and before either is relaxed."]}, "run_times": {"relaxation_and_ground_state": ["The learned potential PET-MAD, first guess at the structure, which DFT may not use (3 atoms): 11 s on 4 vCPUs (AMD EPYC).", "r²SCAN+rVV10 single point, 9 runs: from 4 s (3 atoms, 512 k-points, light settings) to 12 s (3 atoms, 500 k-points, spin-polarised, light settings) on 4 vCPUs (AMD EPYC), summing to 69 s.", "r²SCAN+rVV10 single point, 2 runs (6 atoms, 256 k-points, spin-polarised, light settings): 5 to 7 s each on 16 vCPUs (AMD EPYC).", "r²SCAN+rVV10 relaxation (3 atoms, 500 k-points, 6 steps): 9 s on 4 vCPUs (AMD EPYC).", "r²SCAN+rVV10 relaxation (3 atoms, 2,916 k-points, 4 steps): 9 s on 16 vCPUs (AMD EPYC).", "r²SCAN+rVV10 single point, 16 runs: from 6 s (3 atoms, 256 k-points, spin-polarised, light settings) to 2.0 min (6 atoms, 1,568 k-points, spin-polarised) on 4 vCPUs (Intel Xeon), summing to 7.4 min.", "r²SCAN+rVV10 single point with band energies (6 atoms, 1,568 k-points, bands at 160 k-points, spin-polarised): 1.9 min on 4 vCPUs (Intel Xeon).", "Together these used 49 vCPU-minutes."]}}